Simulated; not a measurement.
{"formula": "Ta4W3", "space_group": "R-3m", "property": "Bader charges", "method": {"name": "r²SCAN, with Bader's analysis of the density", "program": "our DFT code", "known_error": "In our tests on over 100 crystals, our DFT code's and VASP's mean charges of an element differed by 0.01 e in the median, and by about 0.3 e at most, in perchlorates, where our DFT code's match a calculation with all the electrons."}, "notes": ["Sites are numbered by element in the order of the structure's list, and are given only where an element's atoms differ by 0.05 e or more.", "A Bader charge is not an oxidation state: in a salt it's usually smaller, and in an alloy it also counts how the atoms share the space.", "Our own script averages the atoms' charges, and gives any maximum of the density on a bond between two like atoms of a non-metal or metalloid to those atoms.", "Electrons between the atoms, as in an electride, count as an atom's unless the density has a maximum there.", "The values leave out spin–orbit coupling."], "caution": "The crystal's structure or ground state is in some doubt; see the notes after the results.", "values": {"mean_charges_e": {"Ta": 0.43, "W": -0.57}, "charges_of_unlike_sites_e": {"Ta1": 0.45, "Ta2": 0.4, "W1": -0.71, "W2": -0.5}, "mean_basin_volumes_Å3": {"Ta": 15.6, "W": 18.7}}, "structure": {"cell": {"a": 4.57, "c": 19.647}, "sites": [["Ta", "6c", 0, 0, 0.2859], ["Ta", "6c", 0, 0, 0.4298], ["W", "3a", 0, 0, 0], ["W", "6c", 0, 0, 0.1426]], "relaxed_in": "r²SCAN", "starting_structure": "a calculated one from the Alexandria database"}, "ground_state": {"method": "r²SCAN", "program": "our DFT code", "energy_above_hull_meV_per_atom": 35, "magnetic_order": "none"}, "notes_on_the_results": {"notes": ["The remaining notes are on the crystal's structure and ground state.", "Another structure of this formula, one from Alexandria in space group Cm, lies 20 meV per atom below the crystal."]}, "run_times": {"this_property": ["Our DFT code, r²SCAN single point with Bader charges (7 atoms, 864 k-points): 36 s on 4 vCPUs (AMD EPYC)."]}}